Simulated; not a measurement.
{"formula": "SrScSi4N7", "space_group": "P6_3mc", "property": "large polarons", "method": {"name": "r²SCAN, by Fröhlich's model and Feynman's solution of it, from the band masses, the Born charges and the vibrations at Γ", "program": "dft", "known_error": "In our tests on six simple semiconductors and halides, the electrons' coupling lay within 20% of the value that follows from measurements in five (listed by Devreese, arXiv:cond-mat/0004497) and was half of it in CuCl (whose measured phonon we took from memory), and holes, edges of d or f bands and compounds of Pb, Bi or Po weren't tested."}, "notes": ["Masses are in electron masses, at the polar phonons' energy from each band edge, and α is the Fröhlich coupling. The model leaves out short-range forces, which can trap a carrier whatever its α.", "The remaining notes are on the crystal's structure and ground state.", "The gap in r²SCAN is typically 20 to 30% too narrow, by our tests."], "values": {"electron_frohlich_coupling": 1.99, "electron_polaron_binding_meV": 148, "electron_polaron_mass_m_e": 1.8, "hole_frohlich_coupling": 3.05, "hole_polaron_binding_meV": 230, "hole_polaron_mass_m_e": 5.0, "mean_longitudinal_polar_phonon_meV": 72}, "structure": {"cell": {"a": 5.898, "c": 9.603}, "sites": [["Sr", "2b", "1/3", "2/3", 0], ["Sc", "2b", "1/3", "2/3", 0.3727], ["Si", "2a", 0, 0, 0.4463], ["Si", "6c", 0.1737, 0.8263, 0.6826], ["N", "2a", 0, 0, 0.2546], ["N", "6c", 0.1572, 0.8428, 0.5051], ["N", "6c", 0.4921, 0.5079, 0.7393]], "relaxed_in": "r²SCAN", "starting_structure": "a calculated one from the Materials Cloud three-dimensional crystals database, as copied in the data set Massive Atomic Diversity"}, "ground_state": {"method": "r²SCAN", "program": "dft", "energy_above_hull_meV_per_atom": 0, "magnetic_order": "none"}, "notes_on_the_results": {"notes": ["ε∞ is 4.91 and ε₀ is 14.2, and 1/ε∞ − 1/ε₀, as a mean over directions, is 0.133. The longitudinal polar modes that screen most lie between 18 and 131 meV. One mean stands for them only roughly.", "Electrons, at Γ: the conductivity mass is 1.2, and α uses ⟨√m⟩² = 1.1. Summed over the polar modes, α is 1.99, and with a mean phonon of 72 meV the length √(ħ/2mω) is 7.1 Å. The polaron is bound by 148 meV, and its mass is 1.8.", "Holes, at M: the conductivity mass is 1.9, and α uses ⟨√m⟩² = 2.5. Summed over the polar modes, α is 3.05, and with a mean phonon of 72 meV the length √(ħ/2mω) is 4.6 Å. The polaron is bound by 230 meV, and its mass is 5.0. With the band's anisotropy, the coupling adds to the polaron's mass, to first order, as α = 4.46 would in a round band. By direction and band, the masses run from about 0.74 to 11 or more, so one mass stands for them only roughly. So heavy a carrier, with so short a length, may really be a small polaron, which this model doesn't describe. Another valley at Γ, 0.11 eV further from the gap, is left out.", "Each band within 0.12 eV of an edge is calculated out to 0.4 Å⁻¹ from it, and interpolated smoothly between the calculated directions. The conductivity mass is from the carriers' mean squared speed in those bands, by Boltzmann's weights. Their kT is set to two fifths of the phonons' energy, so that a parabolic band's current would be carried at that energy.", "For the coupling and the range of masses, a band is taken as a parabola in each direction, which understates α and the polaron's mass where it flattens further out. Where it doesn't reach the phonons' energy, the parabola is fitted where it comes nearest to that, and is rough. In the coupling, a split-off band counts by its Boltzmann factor at 300 K, or is left out if it's over 0.04 eV away and flat in some direction. A polaron's mass is the conductivity mass times the factor that Feynman's whole solution gives for the ellipsoid that best fits its band."]}, "run_times": {"this_property": ["r²SCAN DFPT Γ-point phonons, permittivity and Born charges with their ground state (26 atoms, 48 k-points, 48-point k-mesh for the density and further k-points of its own for the field's response): 65 s on 16 vCPUs (AMD EPYC).", "r²SCAN single point with band energies, 2 runs (26 atoms, 48 k-points): 16 s (bands at 42 k-points) and 16 s (bands at 49 k-points) on 16 vCPUs (AMD EPYC).", "r²SCAN single point with band energies, 3 runs (26 atoms, 48 k-points): from 15 s (bands at 3 k-points) to 78 s (bands at 169 k-points) on 4 vCPUs, summing to 1.8 min.", "Together these used 33 vCPU-minutes."]}}